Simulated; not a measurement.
{"formula": "C2H8Hg3NSb3Se8", "space_group": "Aem2", "property": "refractive index and optical absorption", "method": {"name": "r²SCAN+rVV10 by independent particles, moved to HSE06's gap, without excitons, local fields, phonons or spin–orbit coupling", "program": "dft", "known_error": "In our tests on 54 crystals with direct gaps over 1.2 eV, it missed the refractive index measured below the gap by 3% on average, while Abbe numbers were about a quarter too high, and absorption near the edge was often only half the measured."}, "notes": ["Local fields, which are strong in a molecule or a molecular ion, would lower the index most along its bonds, and can halve the birefringence. If p, d or f levels of Hg and Sb form a band edge, spin–orbit coupling mixes them, which can brighten a weak or forbidden transition, though not one that parity forbids, and can shrink the spread between polarisations.", "The onsets share the error of HSE06's gap. In our tests on 150 semiconductors to which it gave 1 to 4 eV, HSE06 missed the measured gap by 0.3 eV on average, and was up to about 1 eV too narrow in ionic ones.", "Coordinates of k are in the reciprocal axes of the conventional cell.", "The remaining notes are on the crystal's structure and ground state.", "The gap in r²SCAN+rVV10 is typically 20 to 30% too narrow, by our tests."], "caution": "Some of these results are doubtful; see the notes after them.", "structure": {"cell": {"a": 11.436, "b": 15.509, "c": 11.39}, "sites": [["N", "4c", 0.3723, 0.25, 0.0087], ["H", "4c", 0.2315, 0.25, 0.1284], ["H", "4c", 0.473, 0.25, 0.4097], ["H", "8d", 0.342, 0.1974, 0.9618], ["H", "8d", 0.3586, 0.1923, 0.1748], ["H", "8d", 0.4659, 0.1921, 0.5454], ["Hg", "4a", 0, 0, 0.3769], ["Hg", "8d", 0.1805, 0.1235, 0.6267], ["Sb", "4c", 0.0161, 0.25, 0.881], ["Sb", "8d", 0.3353, 0.0191, 0.3525], ["C", "4c", 0.3267, 0.25, 0.1306], ["C", "4c", 0.498, 0.25, 0.5019], ["Se", "4b", 0.5, 0, 0.0066], ["Se", "4c", 0.1953, 0.25, 0.4623], ["Se", "8d", 0.0317, 0.1324, 0.2278], ["Se", "8d", 0.1852, 0.0305, 0.011], ["Se", "8d", 0.3649, 0.1298, 0.7626]], "relaxed_in": "r²SCAN+rVV10", "starting_structure": "a calculated one from the Materials Cloud three-dimensional crystals database, as copied in the data set Massive Atomic Diversity"}, "values": {"refractive_index_at_long_wavelengths": 2.62, "electronic_permittivity": 6.87, "refractive_index_at_589_nm": 2.95, "refractive_index_at_589_nm_by_polarisation": {"along a": 2.98, "along b": 2.88, "along c": 3.0}, "birefringence_at_long_wavelengths": 0.08, "birefringence_at_589_nm": 0.119, "abbe_number": null, "onset_of_direct_absorption_at_1_per_μm_eV": 2.49, "onset_above_band_gap_eV": 0.03, "onset_of_direct_absorption_at_10_per_μm_eV": 2.7, "direct_absorption_at_589_nm_per_μm": 0, "efficiency_of_an_ideal_solar_cell_0.5_μm_thick_by_direct_absorption_percent": 12.6}, "ground_state": {"method": "r²SCAN+rVV10", "program": "dft", "energy_above_hull_meV_per_atom": 26, "magnetic_order": "none"}, "notes_on_the_results": {"notes": ["Every transition is moved up by 0.50 eV, which makes the least direct gap 2.47 eV, as in HSE06. That is also its band gap.", "The transition across r²SCAN+rVV10's least direct gap, at a point near k = (0.5, 0.51, 0), is weak: its Kane energy 2|p|²/m is 0.51 eV, as a mean over polarisations (1.5 along a, 0.00 along b and 0.00 along c). The first transition at that point whose mean Kane energy is 1 eV or more lies 1.18 eV higher.", "Some polarisation reaches 1 per μm at 2.47 eV, and at 2.57 eV all of them do, a spread of 0.10 eV. By axis, it is first reached at 2.47 eV along a, 2.57 eV along b and 2.52 eV along c.", "Up to 9 eV, the mean ε₂, smoothed by 0.1 eV, has peaks of 9.8 at 4.1 eV and 6.4 at 7.1 eV.", "The mean index rises by 0.5413 from 656 to 486 nm, for an Abbe number of 3.6, which doesn't count, since the crystal absorbs at or near those wavelengths.", "Sunlight (AM1.5G) offers 6.6 mA/cm² above the band gap of 2.47 eV, of which a film 500 nm thick on a mirror, with no reflection at its front, absorbs 6.3. With only the radiative loss of a perfect absorber with that gap, a film's efficiency would be 12.6%.", "Spin–orbit coupling, which is left out, narrows the least direct gap by 0.08 eV, and may move the onsets by as much."]}, "run_times": {"this_property": ["HSE06 single point with band energies (50 atoms, 4 k-points, bands at 6 k-points): 90 s on 32 vCPUs (Intel Xeon).", "r²SCAN+rVV10 single point with independent-particle optics (50 atoms, 16 k-points, 8-point k-mesh for the optics, 447 bands, k·p interpolation between the k-points): 3.4 min on 16 vCPUs (Intel Xeon).", "r²SCAN+rVV10 single point with independent-particle optics (50 atoms, 16 k-points, 1 k-point for the optics, 79 empty bands): 92 s on 16 vCPUs (Intel Xeon).", "Together these used 2.1 vCPU-hours."]}}